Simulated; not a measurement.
{"formula": "KInSe2", "space_group": "C2/c", "property": "relaxed structure and ground state", "method": {"name": "LDA", "program": "dft", "in_general": "The crystal is relaxed with density functional theory in a plane-wave PAW code, using LDA, the local density approximation, with spin. DFT starts from a learned potential's guess (PET-MAD or PET-OMat) where that lies near the starting structure, and from the starting structure too where the guess goes far. A few collinear magnetic orders are tried wherever a moment survives, and the relaxation keeps the starting symmetry unless such an order lowers it. All this is at 0 K, for perfectly ordered crystals, without zero-point energy, spin–orbit coupling, a Hubbard U or long-range dispersion forces.", "caveats": ["Its PAW files were made for PBE, and in tests two programs' LDA formation energies typically differed by 0.01 eV per atom, and by 0.02 in oxides."]}, "structure": {"cell": {"a": 11.253, "b": 11.254, "c": 15.286, "beta": 100.26}, "sites": [["K", "8f", 0.0185, 0.1757, 0.3868], ["K", "8f", 0.2303, 0.4214, 0.1232], ["In", "8f", 0.0968, 0.1864, 0.6505], ["In", "8f", 0.1512, 0.4363, 0.8403], ["Se", "4e", 0, 0.4193, 0.25], ["Se", "4e", 0, 0.9543, 0.25], ["Se", "8f", 0.0776, 0.2924, 0.9483], ["Se", "8f", 0.184, 0.0414, 0.5495], ["Se", "8f", 0.2362, 0.1821, 0.2648]], "relaxed_in": "LDA", "starting_structure": "a measured one from the Crystallography Open Database", "before_relaxation": {"space_group": "C2/c", "cell": {"a": 11.414, "b": 11.41, "c": 15.586, "beta": 100.6}, "sites": [["K", "8f", 0.0329, 0.1867, 0.3866], ["K", "8f", 0.2174, 0.4385, 0.1175], ["In", "8f", 0.1005, 0.1884, 0.656], ["In", "8f", 0.1477, 0.4368, 0.8438], ["Se", "4e", 0, 0.425, 0.25], ["Se", "4e", 0, 0.9499, 0.25], ["Se", "8f", 0.0493, 0.3126, 0.9466], ["Se", "8f", 0.2007, 0.0619, 0.5547], ["Se", "8f", 0.2372, 0.1881, 0.2497]]}}, "values": {"volume_Å3_per_atom": 29.76, "density_g_per_cm3": 4.35, "formation_energy_eV_per_atom": -0.888, "band_gap_eV": 1.47, "least_direct_gap_eV": 1.47, "magnetic_order": "none"}, "measured": ["Measured at an unlisted temperature: a = 11.414 Å, b = 11.410 Å, c = 15.586 Å and β = 100.60° (Hua Hsueh Hsueh Pao 58, 1005, 2000; COD 1526917). The relaxed volume is 4.5% smaller. In the measured cell, the relaxed fractional coordinates put the farthest atom 0.39 Å from its measured place."], "notes_on_the_results": {"notes": ["Relaxed KInSe₂: space group C2/c, 32 atoms in the primitive cell, 29.76 Å³ per atom, 4.35 g/cm³", "Neighbours: K1 has 7 Se at 3.20 to 3.59 Å. K2 has 7 Se at 3.25 to 3.53 Å. In1 and In2 have 4 Se at 2.55 to 2.59 Å [InSe₄ tetrahedron, angles 99 to 119°]. Se1, Se2 and Se5 have 2 In at 2.56 to 2.59 Å (102 to 104° apart) and 4 K at 3.24 to 3.50 Å. Se3 and Se4 have 2 In at 2.55 to 2.56 Å (102 to 103° apart) and 3 K at 3.20 to 3.59 Å. The shortest K–In distance is 3.85 Å, K–K 3.92 Å and In–In 3.98 Å.", "Formation energy: −0.888 eV per atom, from bcc K (space group Im-3m), tetragonal In (space group I4/mmm) and trigonal Se (space group P3_121).", "Magnetism: no moments survive from a start with parallel spins.", "Band gap (LDA): 1.47 eV, direct, at Γ."]}, "run_times": {"this_calculation": ["The learned potential PET-MAD, first guess at the structure, which DFT may not use (32 atoms): 15 s on 4 vCPUs (AMD EPYC).", "LDA single point (32 atoms, 12 k-points, spin-polarised): 22 s on 4 vCPUs (AMD EPYC).", "LDA single point (32 atoms, 48 k-points): 11 s on 16 vCPUs (AMD EPYC).", "LDA relaxation (32 atoms, 12 k-points, 10 steps): 26 s on 16 vCPUs (AMD EPYC).", "LDA single point with band energies, 2 runs (32 atoms, 12 k-points): 25 s (bands at 41 k-points) and 27 s (bands at 14 k-points) on 16 vCPUs (AMD EPYC).", "Together these used 26 vCPU-minutes."]}}